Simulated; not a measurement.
{"title": "A matched pair for the selective deposition of Si: Si₃H₈, with no inhibitor, on H-terminated Si and on SiO₂", "precursor": "Si₃H₈ [trisilane]", "series": ["Selective deposition: Si₃H₈ [trisilane], with no inhibitor, on two surfaces. The first is each member in turn, and the second is amorphous SiO₂ with 4.1 OH per nm²", "Selective deposition: each precursor, with no inhibitor, on two surfaces. The first is Si(100)-(2×1), with one H on each dimer atom, and the second is amorphous SiO₂ with 4.1 OH per nm²"], "method": "Plane-wave PAW DFT, on periodic slabs. Learned potentials quenched any glass and proposed the poses and paths, and r²SCAN+rVV10 refined the lowest, so it gives the structures, bond lengths and charges. The other functionals' energies are single points on those structures, with hybrids only where the slab has a gap. A lower pose or path may exist, and only a few sorts of first reaction were searched.", "known_errors": "Such calculations failed our test of whether they predict a measured selectivity. A kinetic rule, which we fixed beforehand, turned their energies into a call of growth on one surface, on the other, or with no selectivity. It was right for 22 of 50 published cases (44%), where always saying “no selectivity” is right for 25. Of the 25 selective cases it got 6 and had 3 backwards, and it called 9 of the other 25 selective. Where all the functionals agreed it was right for 19 of 38. On 24 further cases it got 11, as does that same guess. This tests the slabs, the energies and that rule together, and says nothing of any one energy's accuracy. The simpler comparisons of rates that are given here weren't tested themselves, and neither they nor the methods' agreement should be read as a forecast of whether or where a film grows. Each surface is one small, ideal patch, which is taken to stay as it is. A rate is that of the most reactive site that was found, however scarce, so a face with few such sites can seem as reactive as one with many. Steps, grain boundaries, dirt, later reactions, the precursor's decomposition in the gas and the growth of nuclei are left out, so a ratio of first steps' rates isn't a film's selectivity. This method's transition states missed our check against measurements: r²SCAN+rVV10 put 18 of 19, mostly of small molecules on silicon and metals, lower against the gas than experiments do, and was off by 0.38 eV on average (76% of their mean size, or 3.7 decades in a rate at 250 °C), and rev-vdW-DF2 by 0.30 eV (59%). A second check judged r²SCAN+rVV10's mean errors by pass marks that we fixed beforehand. Its measurements are mostly of small molecules, and its desorptions mostly of weakly bound ones, near 200 K. The 55 free-energy barriers to desorption from metals were 22% off, mostly too high, which passes, but is no better than guessing one value for all (rev-vdW-DF2 was 30% off, mostly too low, and misses). Without Au and Ag r²SCAN+rVV10's error is 32%, which would miss. The 31 on bare oxides and graphite were 18% off, which passes (rev-vdW-DF2 was 29% off, and misses). The 20 prefactors of desorption were 1.5 decades off, mostly too high, which only just passes, but is no better than guessing one value for all. The 16 free-energy barriers to a first reaction on metals were 26% off, mostly too low, which misses (rev-vdW-DF2 was 26% off, mostly too low, and misses). The 14 free-energy barriers to a layer's decomposition on metals were 51% off, mostly too high, which misses, and is no better than guessing one value for all (rev-vdW-DF2 was 50% off, and misses). The worst was four times too high, in a perfect layer that left its fragments no free site, and 3 more layers gave no value. The 10 chances that a precursor reacts at a collision were 4.2 decades off, too high in 8, which misses, and is no better than guessing one value for all (rev-vdW-DF2 was 4.0 decades off, too high in 8, and misses). About half of those references are our estimates from the dose that saturates a face, whereas the calculation is for its best site. The 12 chances that H₂ or CH₄ reacts at a collision with a metal were 1.6 decades off, too high in 12, which passes (rev-vdW-DF2 was 1.0 decades off, too high in 10, and passes). The 43 full layers' densities were 27% off, which misses. On metals the outcome was right for 42 of 43 molecules that react on heating, and 18 of 27 that leave whole, which misses. Another 5 of its slowest cases hadn't ended. No rate was checked for a precursor of Mo, Ru or Hf, on a native oxide, or for any precursor on a layer. Our H-terminated Si(100) is taken to keep all its H, but a dimer's loss of H₂ costs only 2.2 eV on average in r²SCAN+rVV10. So a hot face has some bare dimers, whose reactions are left out, and can outweigh those that are given. The SiO₂ slab isn't in its lowest form. The values here count from the slab as it was prepared, unless they say otherwise.", "definitions": "Energies are electronic ones, in eV, with no zero-point term. A binding energy, a top and a reaction energy count from the surface and the molecule apart, and are negative where they lie lower. A reaction's top is its highest saddle, or what stands in for one, and its products may lie higher still. Its barrier is that top above the whole molecule's bound state, as it's given. No barrier was searched between that state and the gas or a path's start, so the desorption barrier is taken as the binding's size. A reaction's values are those of the site where its path was followed, and its product may lie lower at another. A table of the fastest reaction's rates takes each method's own fastest at each temperature. A star marks what is bound to the surface, and ·H a molecule or ligand that has taken up a hydrogen.", "rates": {"about": "Rates are by transition-state theory, from each named method's energies on r²SCAN+rVV10's structures, with a value for each temperature. The spread is the range of the methods' logarithms. rev-vdW-DF2 and optB88-vdW are close kin, so their agreement shows little. Gases are ideal, with their translation, rigid rotation, symmetry number and spin. Calculated vibrations are r²SCAN+rVV10's harmonic ones, of the whole molecule and of the surface's light atoms that it engages. A small imaginary one counts as real, and any under 50 cm⁻¹ is raised to that. Estimated vibrations come from a rule of ours, which turns a gas's rigid motions into soft vibrations and is fitted to calculated ones, so their prefactors are only typical ones. On 919 calculated states, most of them outside that fit, it misses the free energy's thermal part by 12% on average (about 13-fold in a rate at 280 °C), and by far more with bulky ligands, so it's shifted to match a like calculated state where there is one. Every site is taken to cover 0.2 nm², to match the calculated one, to ignore its neighbours and to trap each molecule that strikes it while it's empty. Desorption follows from that by detailed balance. “At once” marks a constant over kT/h, about 10¹³ s⁻¹, where this theory fails and no spread is given. A reaction's rate is how fast an unreacted site is converted for good, if that were its only reaction. A product can fall back until its by-product leaves, or until a further step uses it up, which is assumed to take a second. Only the time that a site spends unreacted is counted, so a rate can exceed that step's. The rate includes the wait for a molecule, so it can't exceed the collisions, and methods that all reach that limit may still differ on the barrier. Tunnelling, other conformers and a weakly bound molecule's free gliding are left out, so the spread isn't the whole error. These are single steps on an ideal face, and not rates of growth.", "celsius": [400, 500, 600], "pressures_Pa": {"precursor": 10}}, "surfaces": {"H-terminated Si": {"is": "Si(100)-(2×1), with one H on each dimer atom", "note": "This is the flat monohydride, whereas a wafer that was last cleaned in HF is rougher and richer in H.", "slab's_band_edges_from_the_vacuum_eV": {"r²SCAN+rVV10": {"highest_filled": -5.24, "lowest_empty": -3.56}, "HSE06-D3(BJ)": {"highest_filled": -5.49, "lowest_empty": -3.37}}}, "SiO₂": {"is": "amorphous SiO₂ with 4.1 OH per nm²", "note": "This is one patch of 1.5 nm² of one glass, whose sites differ from each other and from other patches'. It has strained small rings, and hollows about 5 Å deep.", "slab's_band_edges_from_the_vacuum_eV": {"r²SCAN+rVV10": {"highest_filled": -8.15, "lowest_empty": -1.93}, "HSE06-D3(BJ)": {"highest_filled": -9.09, "lowest_empty": -1.75}}}}, "precursor_on_the_clean_surfaces": {"H-terminated Si": {"cell": "1.18 nm², 80 atoms before the gas, 2×2 k-points and 510 eV", "whole_molecule": {"held_by": "no bond or hydrogen bond, going by distances", "shortest_distances_Å": {"its Si to the face's H": 2.76}, "binding_energy_eV": {"r²SCAN+rVV10": -0.43, "rev-vdW-DF2": -0.45, "optB88-vdW": -0.59, "HSE06-D3(BJ)": -0.67, "ωB97M-V": -0.62, "spread": "0.24 eV (56%)"}, "vibrations": "calculated", "desorption": {"log10_rate_constant_per_second": {"r²SCAN+rVV10": ["at once", "at once", "at once"], "rev-vdW-DF2": ["at once", "at once", "at once"], "optB88-vdW": ["at once", "at once", "at once"], "HSE06-D3(BJ)": [12.7, "at once", "at once"], "ωB97M-V": [13.1, "at once", "at once"]}}}, "fastest_reaction_by_r²SCAN+rVV10_at_500_C": {"equation": "Si–H* + Si₃H₈ → Si–SiH₃* + SiH₃(SiH₃)", "sort": "a swap of its SiH₃ for the hydrogen of the face's Si–H", "lengths_at_its_top_Å": {"Si–H, parting": 1.87, "Si–Si, forming": 2.46, "Si–H, forming": 1.84}, "barrier_eV": {"r²SCAN+rVV10": 2.16, "rev-vdW-DF2": 2.13, "optB88-vdW": 2.28, "HSE06-D3(BJ)": 2.26, "ωB97M-V": 2.67, "spread": "0.54 eV (25%)"}, "top_eV": {"r²SCAN+rVV10": 1.73, "rev-vdW-DF2": 1.68, "optB88-vdW": 1.69, "HSE06-D3(BJ)": 1.59, "ωB97M-V": 2.05, "spread": "0.46 eV (27%)"}, "reaction_energy_with_the_by_product_in_the_gas_eV": {"r²SCAN+rVV10": -0.23, "rev-vdW-DF2": -0.26, "optB88-vdW": -0.29, "HSE06-D3(BJ)": -0.32, "ωB97M-V": -0.27, "spread": "0.09 eV (39%)"}, "desorption_barrier_of_the_by_product_eV": {"r²SCAN+rVV10": 0.2, "rev-vdW-DF2": 0.2, "optB88-vdW": 0.28, "HSE06-D3(BJ)": 0.3, "ωB97M-V": 0.28, "spread": "0.10 eV (50%)"}, "vibrations": "calculated", "log10_prefactor_per_second_at_500_C": 12.7}, "log10_rate_of_the_fastest_reaction_per_site_per_second": {"r²SCAN+rVV10": [-13.2, -11.5, -10.1], "rev-vdW-DF2": [-12.8, -11.0, -9.8], "optB88-vdW": [-12.0, -10.3, -9.4], "HSE06-D3(BJ)": [-12.1, -10.5, -9.2], "ωB97M-V": [-15.6, -13.6, -12.0], "spread": [3.6, 3.3, 2.8]}, "other_reactions": [{"equation": "Si–H* + Si₃H₈ → Si–SiH₂(SiH₃)* + SiH₄", "r²SCAN+rVV10": {"top_eV": 1.79, "reaction_energy_with_the_by_product_in_the_gas_eV": -0.37}}, {"equation": "Si₃H₈ → SiH(SiH₃)₂* + H*, opening one of the face's Si–Si bonds", "r²SCAN+rVV10": {"top_eV": 1.88, "reaction_energy_eV": -0.43}}, {"equation": "Si–H* + Si₃H₈ → Si–SiH(SiH₃)₂* + H₂", "r²SCAN+rVV10": {"top_eV": 1.93, "reaction_energy_with_the_by_product_in_the_gas_eV": -0.47}}]}, "SiO₂": {"cell": "1.45 nm², 101 atoms before the gas, 1×1 k-points and 540 eV", "whole_molecule": {"held_by": "1 dihydrogen bond between its H and the face's H", "shortest_distances_Å": {"its H to the face's H": 1.86}, "binding_energy_eV": {"r²SCAN+rVV10": -0.65, "rev-vdW-DF2": -0.64, "optB88-vdW": -0.9, "HSE06-D3(BJ)": -0.85, "ωB97M-V": -0.73, "spread": "0.26 eV (40%)"}, "vibrations": "calculated", "desorption": {"log10_rate_constant_per_second": {"r²SCAN+rVV10": [13.1, "at once", "at once"], "rev-vdW-DF2": ["at once", "at once", "at once"], "optB88-vdW": [11.3, 12.0, 12.5], "HSE06-D3(BJ)": [11.6, 12.3, 12.8], "ωB97M-V": [12.5, 13.0, "at once"]}}}, "fastest_reaction_by_r²SCAN+rVV10_at_500_C": {"equation": "O–H* + Si₃H₈ → O–SiH(SiH₃)₂* + H₂", "sort": "exchange of its H with the face's O–H", "lengths_at_its_top_Å": {"O–H, parting": 1.18, "Si–H, parting": 1.75, "H–H, forming": 1.04, "Si–O, forming": 1.82}, "barrier_eV": {"r²SCAN+rVV10": 1.65, "rev-vdW-DF2": 1.61, "optB88-vdW": 1.69, "HSE06-D3(BJ)": 1.78, "ωB97M-V": 1.95, "spread": "0.34 eV (21%)"}, "top_eV": {"r²SCAN+rVV10": 1.0, "rev-vdW-DF2": 0.97, "optB88-vdW": 0.79, "HSE06-D3(BJ)": 0.93, "ωB97M-V": 1.21, "spread": "0.42 eV (42%)"}, "reaction_energy_with_the_by_product_in_the_gas_eV": {"r²SCAN+rVV10": -0.95, "rev-vdW-DF2": -0.97, "optB88-vdW": -1.23, "HSE06-D3(BJ)": -1.02, "ωB97M-V": -1.02, "spread": "0.28 eV (29%)"}, "desorption_barrier_of_the_by_product_eV": {"r²SCAN+rVV10": 0.04, "rev-vdW-DF2": 0.05, "optB88-vdW": 0.07, "HSE06-D3(BJ)": 0.06, "ωB97M-V": 0.05, "spread": "0.03 eV"}, "vibrations": "calculated", "log10_prefactor_per_second_at_500_C": 11.8}, "log10_rate_of_the_fastest_reaction_per_site_per_second": {"r²SCAN+rVV10": [-7.9, -7.0, -6.3], "rev-vdW-DF2": [-7.7, -6.8, -6.1], "optB88-vdW": [-6.4, -5.7, -5.1], "HSE06-D3(BJ)": [-7.4, -6.5, -5.9], "ωB97M-V": [-9.5, -8.4, -7.5], "spread": [3.1, 2.7, 2.4]}, "other_reactions": [{"equation": "O–H* + Si₃H₈ → O–SiH₂(SiH₃)* + SiH₄", "r²SCAN+rVV10": {"top_eV": 1.2, "reaction_energy_with_the_by_product_in_the_gas_eV": -1.09}}]}}, "comparison": {"about": "These are calculated steps on ideal slabs, and no forecast of whether or where a film grows, even where the methods agree. A rule that we built on such steps called 22 of 50 published cases of selective deposition rightly (44%), where always saying “no selectivity” gets 25. What follows comes from the same states as the rates above. The precursor's uptake is how often an empty site gains it for at least a second. Where the bound molecule stays that long, every collision is assumed to count, less any that a calculated saddle before that state turns back. Otherwise it's the collisions times the chance of its likeliest reaction that leaves its central atom there. It has a range where a product can fall back or carry that atom off, or where the whole molecule, if it ignored its neighbours, would fill most sites but leaves within a second, as the further step that uses that state up takes a second or no time. Where r²SCAN+rVV10 has a by-product leave within that second, its calculated exit is the further step, and gives no range.", "log10_of_the_precursor's_uptake_on_H-terminated Si_over_that_on_SiO₂": {"r²SCAN+rVV10": [-5.3, -4.5, -3.8], "rev-vdW-DF2": [-5.1, -4.2, -3.6], "optB88-vdW": [-5.6, -4.7, -4.3], "HSE06-D3(BJ)": [-4.7, -3.9, -3.3], "ωB97M-V": [-6.1, -5.2, -4.5], "spread": [1.4, 1.3, 1.2]}, "at_500_C": "By r²SCAN+rVV10, on H-terminated Si the precursor is taken up by reacting (Si–H* + Si₃H₈ → Si–SiH₃* + SiH₃(SiH₃)), at under 10^-10 s⁻¹. On H-terminated Si every H is taken to stay, but some may leave as H₂ at this temperature, and the uptake at the freed atoms, which is left out, could be far faster and so overturn any lead of the other face's. On SiO₂ the precursor is taken up by reacting (O–H* + Si₃H₈ → O–SiH(SiH₃)₂* + H₂), at about 10^-7 s⁻¹. Its calculated uptake is at least tenfold faster on SiO₂ by all 5 methods. It's under 10^-4 s⁻¹ on both by all 5 methods."}, "run_times": {"about": "Measured hours of all the calculations that this pair draws on, most of which other records share. A card is a GPU.", "programs": ["dft", "dft", "PET-MAD-S 1.6.0", "simple-dftd3 1.7"], "r²SCAN+rVV10": {"core_hours": 246.37}, "rev-vdW-DF2": {"core_hours": 9.12}, "optB88-vdW": {"core_hours": 8.36}, "HSE06-D3(BJ)": {"core_hours": 46.87, "card_hours": 0.01}, "ωB97M-V": {"core_hours": 112.56, "card_hours": 0.02}, "searches, and other runs": {"core_hours": 121.04, "card_hours": 0.2}}}